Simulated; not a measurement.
{"formula": "NiPd3Zn", "space_group": "C2/m", "property": "orbital make-up of the electronic states", "method": {"name": "r²SCAN, with Löwdin's projections of the states", "program": "our DFT code", "known_error": "In our tests on 61 crystals, our DFT code and VASP agreed within 0.05 eV on a centre and 1 point on a share nine times in ten, but another choice of orbitals often changes a share by 10 to 60% of itself, and typically moves a centre by 0.1 eV, or by 0.3 for an early metal's d and 0.7 for a metal's p."}, "notes": ["Our DFT code projects the states on free atoms' orbitals, made orthogonal by Löwdin's method, and our own script averages over energy, so counts and shares are approximate.", "A shell's centre is the mean energy of the middle 80% of its filled states, over all its element's atoms, and its marks are the means around their 10% and 90% points. Its count includes its share of the bonds, so a formally empty shell has one too.", "In our tests against measurement (in arXiv:1505.05245 and arXiv:2007.11150), r²SCAN put the d states of Zn and Cd 1.6 to 3.2 eV too high.", "Energies are from the Fermi level, and states are counted down to −12 eV, or −17 for Zn 3d. A shell may have gaps between its marks, so its centre is a mean and needn't be a level. Weight in a distant band can pull a mark far out, and the centre too.", "Densities of states are of both spins, and are converged to about 5%, except beside narrow peaks and in dips. Those at the Fermi level are averaged over about 0.1 eV, so beside a steep edge they take in its tail.", "The rest of the states lies in shells that aren't named, such as most elements' outer s, or in no orbital, as between the atoms. Most metals' empty p shells aren't projected on, so their neighbours' counts and shares take in part of that weight.", "The remaining notes are on the crystal's structure and ground state.", "r²SCAN can give a metal moments that are too large, or that the real one lacks, and can choose the wrong order."], "structure": {"cell": {"a": 14.571, "b": 2.809, "c": 6.933, "beta": 103.62}, "sites": [["Ni", "4i", 0.2135, 0, 0.359], ["Pd", "4i", 0.1984, 0, 0.8435], ["Pd", "4i", 0.4009, 0, 0.9159], ["Pd", "4i", 0.4019, 0, 0.4875], ["Zn", "4i", 0.0162, 0, 0.76]], "relaxed_in": "r²SCAN", "starting_structure": "a calculated one from the Alexandria database"}, "values": {"filled_shells": {"Ni 3d": {"electrons_per_atom": 8.7, "centre_eV": -2.17, "lower_mark_eV": -4.2, "upper_mark_eV": -0.6}, "Pd 4d": {"electrons_per_atom": 9.4, "centre_eV": -2.82, "lower_mark_eV": -4.8, "upper_mark_eV": -1.0}, "Zn 3d": {"electrons_per_atom": 10.0, "centre_eV": -7.18, "lower_mark_eV": -7.4, "upper_mark_eV": -6.4}}, "states_at_the_fermi_level_per_eV_per_atom": 0.53, "mean_states_per_eV_per_atom_in_ranges_from_the_fermi_level": {"−1.5 to 0 eV": 1.32, "−0.3 to 0 eV": 0.58, "0 to 0.3 eV": 0.53, "0 to 1.5 eV": 0.42}, "shares_at_the_fermi_level_percent": {"Pd 4d": 43, "Ni 3d": 32, "the rest": 24}, "states_at_the_fermi_level_per_eV_per_atom_of_its_element": {"Ni 3d": 0.85, "Pd 4d": 0.38, "Zn 3d": 0.008}}, "ground_state": {"method": "r²SCAN", "program": "our DFT code", "energy_above_hull_meV_per_atom": 41, "magnetic_order": "ferromagnetic"}, "notes_on_the_results": {"notes": ["Within 1.5 eV of the Fermi level the density of states, per eV and atom and averaged over about 0.1 eV, is highest (2.04) at −1.45 eV. Within 1.5 eV of the Fermi level it is lowest (0.29) at +1.10 eV."]}, "run_times": {"this_property": ["Our DFT code, r²SCAN single point with density of states (10 atoms, 1,014 k-points, 5,760-point k-mesh for the density of states, spin-polarised): 5.7 min on 32 vCPUs (AMD EPYC)."]}}